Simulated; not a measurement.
{"formula": "ErICl2", "space_group": "C2/m", "property": "relaxed structure and formation energy", "method": {"name": "r²SCAN+rVV10", "program": "our DFT code", "known_error": "On layered crystals in our tests, it missed measured formation enthalpies by 0.08 eV per atom and volumes by 1.9% on average. Its competing phases and elements may have used any of our builds. Put on one zero, their energies agreed within 0.13 meV per atom in nine of ten, but about one magnetic run in fifty ended in another state."}, "notes": ["A learned potential took the relaxation's first steps, and DFT finished it. No distortion of lower symmetry was looked for, except any that an order of spins or orbitals brings, so the crystal may be unstable against one.", "The values with spin–orbit coupling rest on a further run, with no atom moved. All the others leave it out. In our tests on six compounds, our DFT code and VASP differed by 0.01 eV per atom on average in the coupling's effect on the formation energy.", "The hull is built from a list of measured and predicted phases of these elements, in the same method. Most of those were relaxed by a learned potential and then loosely by DFT, which in a few left the potential's cell as it was.", "Our list of phases has no other structure of this formula, so none was compared.", "Er is calculated as trivalent, with its 4f electrons held in the core, so their moment and levels are left out. Its PAW file is pslibrary's, regenerated with an added f projector that was set by agreement with VASP.", "Holding 4f in the core leaves false steps in formation energy from one lanthanide to the next. The energy above the hull mostly cancels these steps. A frozen 4f shell overstates the lanthanides' contraction. In our r²SCAN tests against measured cells, insulators' volumes were typically 2% too large with Pr or Nd and 1 to 2% too small with Dy to Tm, against 0.5% too large with Y, La or Lu.", "The gap in r²SCAN+rVV10 is usually too narrow, but the 4f levels that are left out, above all Pr's and Tb's, can really lie inside a wide gap, and make the real one narrower still.", "With spin–orbit coupling a gap in r²SCAN+rVV10 is usually too narrow, so it needn't be nearer the real one than the gap without.", "Its values with spin–orbit coupling are our DFT code's without it, plus the changes that VASP finds in r²SCAN, since our DFT code can't add it with our PAW files that hold 4f electrons in the core."], "values": {"formation_energy_eV_per_atom": -2.322, "energy_above_hull_meV_per_atom": 11, "band_gap_eV": 3.85, "gap_is_direct": false, "least_direct_gap_eV": 4.05, "density_g_per_cm3": 4.55, "volume_Å3_per_atom": 33.34, "magnetic_order_without_4f_moments": "none", "formation_energy_with_spin_orbit_eV_per_atom": -2.31, "band_gap_with_spin_orbit_eV": 3.64, "least_direct_gap_with_spin_orbit_eV": 3.85, "dimensions_of_bonding": 2, "is_polar": false, "nearest_neighbours_Å": {"Er–Cl": 2.61, "Er–I": 2.99}, "neighbours": {"Er": "4 Cl at 2.61 Å and 2 I at 2.99 Å [ErCl₄I₂ octahedron, angles 83 to 95°]", "I": "2 Er at 2.99 Å (92° apart)", "Cl": "2 Er at 2.61 Å (97° apart)"}, "shortest_distances_of_other_pairs_Å": {"Er–Er": 3.91}, "lowest_mixture_of_other_formulas": [{"formula": "ErCl3", "space_group": "Cmcm", "share_of_atoms": 0.667, "formation_energy_eV_per_atom": -2.697, "structure_is_by_analogy": true}, {"formula": "ErI3", "space_group": "R-3", "share_of_atoms": 0.333, "formation_energy_eV_per_atom": -1.603, "structure_is_by_analogy": true}], "energy_above_that_mixture_meV_per_atom": 11}, "structure": {"cell": {"a": 6.65, "b": 12.701, "c": 6.438, "beta": 101.2}, "sites": [["Er", "4g", 0, 0.169, 0], ["I", "4i", 0.2222, 0, 0.277], ["Cl", "8j", 0.222, 0.3114, 0.2324]], "relaxed_in": "r²SCAN+rVV10", "before_relaxation": {"source": "a calculated one, made by putting other elements into a structure from the Materials Project or the Crystallography Open Database and relaxing it with the learned potential PET-OMat", "space_group": "C2/m", "cell": {"a": 6.84, "b": 12.997, "c": 7.287, "beta": 106.18}, "sites": [["Er", "4g", 0, 0.1705, 0], ["I", "4i", 0.2226, 0, 0.2575], ["Cl", "8j", 0.2458, 0.3075, 0.2104]]}}, "notes_on_the_results": {"notes": ["Through its 2 I and 4 Cl, Er shares edges with 3 Er.", "The strongest bonds, judged by their lengths, form layers, and the shortest contact between those is Cl–Cl at 3.73 Å.", "The formation energy is relative to hcp Er (taken without spin, though weak 5d moments would lower that metal by about 20 meV per atom in r²SCAN with 4f frozen), solid I₂ and Cl₂ molecules.", "The ErCl₃ in the mixture lies 12 meV per atom below a measured form, which is in space group C2/m (COD 6000034).", "No moments survive from a start with parallel spins.", "The band gap is indirect, from a point near k = (0.21, 0.94, −0.52) to the zone-boundary point k = (0, 1, 0). The least direct gap lies at a point near k = (0.15, 1, −0.18). Here k is in the reciprocal axes of the conventional cell.", "In VASP's r²SCAN, the gap with spin–orbit coupling is 3.67 eV, against 3.89 eV without it. Its band edges weren't searched for again with spin–orbit coupling, so its gap with that may be too wide."]}, "run_times": {"relaxation_and_ground_state": ["The learned potential PET-OMat, first guess at the structure, which DFT may not use (8 atoms): 9 s on 4 vCPUs (AMD EPYC).", "Our DFT code, r²SCAN+rVV10 single point (8 atoms, 30 k-points, spin-polarised): 26 s on 4 vCPUs (Intel Xeon).", "Our DFT code, r²SCAN+rVV10 relaxation, 2 runs (8 atoms): 13 s (36 k-points, 2 steps) and 32 s (30 k-points, 9 steps) on 4 vCPUs (Intel Xeon).", "Our DFT code, r²SCAN+rVV10 relaxation (8 atoms, 160 k-points, 2 steps): 14 s on 16 vCPUs (Intel Xeon).", "Our DFT code, r²SCAN+rVV10 single point with band energies (8 atoms, 36 k-points, bands at 92 k-points): 15 s on 16 vCPUs (Intel Xeon).", "Our DFT code, r²SCAN+rVV10 single point with band energies, 2 runs (8 atoms, 36 k-points): 19 s (bands at 37 k-points) and 26 s (bands at 45 k-points) on 4 vCPUs (Intel Xeon)."]}}